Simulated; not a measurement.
{"formula": "FeC6N6H4", "space_group": "P2_1/c", "property": "Mössbauer parameters", "of": {"nucleus": "57Fe"}, "method": {"name": "r²SCAN+rVV10", "program": "dft", "known_error": "In our tests its isomer shifts missed 37 measured ones by 0.07 mm/s on average, and its splittings were typically a quarter off, but far more in FeSi, FeP and FeSe and where d orbitals are nearly degenerate."}, "notes": ["The parameters are for atoms at rest. Velocities are for the γ ray of 14.41 keV. The splitting has the sign of eQVzz, for the excited level's tabulated quadrupole moment Q of +160 mb (Stone, IAEA, INDC(NDS)-0833, 2021).", "The isomer shift is against α-iron, at room temperature, from the density at the nucleus by a straight line that is fitted to the measured shifts of 37 sites.", "Where the asymmetry is near 1, the signs and Vzz's axis say little.", "The remaining notes are on the crystal's structure and ground state.", "In a crystal of molecules, the gap in r²SCAN+rVV10 was typically 35 to 45% narrower than by G₀W₀ in our tests."], "structure": {"cell": {"a": 6.114, "b": 10.764, "c": 6.944, "beta": 104.78}, "sites": [["Fe", "2a", 0, 0, 0], ["C", "4e", 0.1419, 0.051, 0.8071], ["C", "4e", 0.1708, 0.645, 0.5338], ["C", "4e", 0.2266, 0.0741, 0.2026], ["N", "4e", 0.2291, 0.0809, 0.6848], ["N", "4e", 0.2811, 0.7339, 0.5558], ["N", "4e", 0.3642, 0.1165, 0.3345], ["H", "4e", 0.2908, 0.098, 0.5621], ["H", "4e", 0.4157, 0.7009, 0.094]], "relaxed_in": "r²SCAN+rVV10", "starting_structure": "a measured one from the Crystallography Open Database"}, "values": {"sites": {"Fe": {"isomer_shift_mm_per_s": -0.25, "quadrupole_splitting_mm_per_s": 0.22, "Vzz_1e21_V_per_m2": 1.15, "asymmetry": 0.99}}}, "ground_state": {"method": "r²SCAN+rVV10", "program": "dft", "energy_above_hull_meV_per_atom": 376, "magnetic_order": "none"}, "notes_on_the_results": {"notes": ["At Fe the asymmetry is so near 1 that the quadrupole splitting and Vzz have no sign.", "By Löwdin's projections, Fe's d orbitals hold 6.82 electrons, and dxy + dx²−y² − (dxz + dyz)/2 − dz² is −0.05, with z along the axis of Vzz. These counts move charge from anions to cations, so they compare only between sites with like neighbours, and to about 0.03 electron. A positive imbalance makes Vzz more positive, but uneven p orbitals, which aren't counted, often outweigh it.", "The remaining notes are on the crystal's structure and ground state.", "Its volume ends 5% smaller than in the measured structure from which it began. The calculation leaves out thermal and zero-point expansion."]}, "run_times": {"this_property": ["r²SCAN+rVV10 single point with electric field gradients (34 atoms, 90 k-points): 17 s on 16 vCPUs (AMD EPYC).", "r²SCAN+rVV10 single point (34 atoms, 90 k-points): 22 s on 16 vCPUs (AMD EPYC).", "Together these used 10 vCPU-minutes."]}}